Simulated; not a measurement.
{"formula": "Rb3LuF6", "space_group": "C2/m", "property": "relaxed structure and formation energy", "method": {"name": "r²SCAN", "program": "dft", "known_error": "On oxides and halides in our tests, it missed measured formation enthalpies by 0.07 eV per atom and volumes by 1% on average. Its competing phases and elements may have used any of our builds. Put on one zero, their energies agreed within 0.13 meV per atom in nine of ten, but about one magnetic run in fifty ended in another state."}, "notes": ["A learned potential took the relaxation's first steps, and DFT finished it. No distortion of lower symmetry was looked for, except any that an order of spins or orbitals brings, so the crystal may be unstable against one.", "The hull is built from a list of measured and predicted phases of these elements, in the same method. Most of those were relaxed by a learned potential and then loosely by DFT, which in a few left the potential's cell as it was.", "A label such as Rb1 counts that element's sites, in the structure's order.", "The formation energy is relative to bcc Rb, hcp Lu (ferromagnetic in r²SCAN, unlike the real metal; the moments lower that metal by about 25 meV per Lu atom) and F₂ molecules.", "r²SCAN puts Lu's filled 4f levels above fluorine's 2p band, so a fluoride's gap can be too narrow in r²SCAN. In our tests two Lu fluorides' gaps lay 1.2 to 1.3 eV under those with Y in place of Lu, against 0.2 to 0.3 in HSE06.", "The gap of a halide in r²SCAN is typically 25 to 35% too narrow, by our tests."], "structure": {"cell": {"a": 11.231, "b": 6.548, "c": 6.708, "beta": 123.7}, "sites": [["Rb", "2a", 0, 0, 0], ["Rb", "4i", 0.244, 0, 0.7274], ["Lu", "2d", 0, 0.5, 0.5], ["F", "4i", 0.2892, 0, 0.1803], ["F", "8j", 0.0646, 0.2717, 0.3519]], "relaxed_in": "r²SCAN", "before_relaxation": {"source": "a calculated one from the Alexandria database", "space_group": "C2/m", "cell": {"a": 11.416, "b": 6.663, "c": 6.739, "beta": 123.86}, "sites": [["Rb", "2a", 0, 0, 0], ["Rb", "4i", 0.2447, 0, 0.7249], ["Lu", "2d", 0, 0.5, 0.5], ["F", "4i", 0.2914, 0, 0.182], ["F", "8j", 0.063, 0.2757, 0.3522]]}}, "values": {"formation_energy_eV_per_atom": -3.54, "energy_above_hull_meV_per_atom": 9, "cohesive_energy_eV_per_atom": 4.72, "band_gap_eV": 5.82, "gap_is_direct": true, "least_direct_gap_eV": 5.82, "density_g_per_cm3": 4.41, "volume_Å3_per_atom": 20.52, "magnetic_order": "none", "dimensions_of_bonding": 3, "is_polar": false, "nearest_neighbours_Å": {"Lu–F": 2.13, "Rb–F": 2.71}, "neighbours": {"Rb1": "6 F (4 at 2.71 and 2 at 2.77 Å) [RbF₆ octahedron, angles 82 to 98°]", "Rb2": "7 F (5 at 2.79 to 2.90 and 2 at 3.39 Å) [2 more F at 3.66 Å]", "Lu": "6 F (4 at 2.13 and 2 at 2.14 Å) [LuF₆ octahedron]", "F1": "1 Lu at 2.14 Å and 4 Rb (1 at 2.77, 1 at 2.79 and 2 at 3.39 Å)", "F2": "1 Lu at 2.13 Å and 3 Rb (1 at 2.71, 1 at 2.82 and 1 at 2.90 Å)"}, "shortest_distances_of_other_pairs_Å": {"Rb–Lu": 3.93}, "lowest_mixture_of_other_formulas": [{"formula": "Rb2LuF5", "space_group": "Pnma", "share_of_atoms": 0.8, "formation_energy_eV_per_atom": -3.712, "structure_is_by_analogy": true}, {"formula": "RbF", "space_group": "Fm-3m", "share_of_atoms": 0.2, "formation_energy_eV_per_atom": -2.87, "structure_is_from": "the Materials Project"}], "energy_above_that_mixture_meV_per_atom": 4}, "notes_on_the_results": {"notes": ["The crystal lies 9 meV per atom above another structure of this formula, one built by analogy with a form of Rb₃LuCl₆, in space group C2/c. That structure has a formation energy of −3.549 eV per atom and 19.5 Å³ per atom, and is listed with 40 atoms in its primitive cell. On its own mesh of k-points, that structure's gap is 6.0 eV in r²SCAN.", "The relaxed crystal is itself among the listed phases, one from Alexandria.", "No moments survive from a start with parallel spins.", "The band gap is direct, at Γ."]}, "run_times": {"relaxation_and_ground_state": ["The learned potential PET-MAD, first guess at the structure, which DFT may not use (10 atoms): 12 s on 4 vCPUs (Intel Xeon).", "r²SCAN single point, 2 runs (10 atoms): 13 s (192 k-points) and 19 s (48 k-points, spin-polarised) on 4 vCPUs (Intel Xeon).", "r²SCAN relaxation (10 atoms, 48 k-points, 4 steps): 13 s on 4 vCPUs (Intel Xeon).", "r²SCAN single point with band energies, 2 runs (10 atoms, 48 k-points): 18 s (bands at 29 k-points) and 26 s (bands at 86 k-points) on 4 vCPUs (Intel Xeon).", "Together these used 6.7 vCPU-minutes."]}}